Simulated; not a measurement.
{"formula": "Mg2ZrS4", "space_group": "P4_122", "property": "band gap", "method": {"name": "HSE06, without phonons or spin–orbit coupling, but for the values that name the coupling", "program": "dft", "known_error": "In our tests on 150 semiconductors to which it gave 1 to 4 eV, HSE06 missed the measured gap by 0.3 eV on average, and was up to about 1 eV too narrow in ionic ones."}, "values": {"band_gap_eV": 2.4, "gap_type": "direct", "valence_top_at": "Γ", "conduction_bottom_at": "Γ", "least_direct_gap_eV": 2.4, "band_gap_with_spin_orbit_eV": 2.37}, "structure": {"cell": {"a": 7.562, "c": 10.611}, "sites": [["Mg", "4a", 0, 0.2461, 0], ["Mg", "4c", 0.2494, 0.2494, 0.375], ["Zr", "4b", 0.5, 0.2359, 0], ["S", "8d", 0.0158, 0.2516, 0.7555], ["S", "8d", 0.2552, 0.4844, 0.9919]], "relaxed_in": "r²SCAN", "starting_structure": "a calculated one from the Alexandria database"}, "ground_state": {"method": "r²SCAN", "program": "dft", "energy_above_hull_meV_per_atom": 22, "band_gap_eV": 1.87, "magnetic_order": "none"}, "notes_on_the_results": {"notes": ["The gap with spin–orbit coupling is HSE06's, less the 0.03 eV that the coupling takes from the gap in r²SCAN on this structure."]}, "run_times": {"this_property": ["HSE06 single point with band energies (28 atoms, 3×3×3 k-mesh, bands at 5 k-points): 53 s on 16 vCPUs (AMD EPYC).", "r²SCAN+SOC single point with band energies (28 atoms, 3×3×3 k-mesh, with a search for the band edges over many further k-points): 2.2 min on 16 vCPUs (AMD EPYC).", "Together these used 49 vCPU-minutes.", "Of these, the runs added for a study of the band edges with spin–orbit coupling (methods run: r²SCAN+SOC) used 35 vCPU-minutes.", "A calculation may also rest on runs that weren't added for it."]}}